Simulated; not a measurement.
{"formula": "Y6AuS5", "space_group": "C2/m", "property": "surface energy and work function", "of": {"face": "(0 0 1)", "termination": "half a plane of AuS2, with 3 Y at 1.62 Å beneath it as cut"}, "method": {"name": "r²SCAN on a slab", "program": "dft", "known_error": "In our r²SCAN tests, work functions were 0.2 eV too low on average and up to 0.7 (37 faces of 16 crystals), and five elements' mean surface energies within 21% of measurement; compounds' are untested."}, "notes": ["The surface stress is rough: in our test on one face of a metal, it went from 0.8 to 1.9 N/m with the mesh and the thickness.", "The cut leaves half of one plane on each side, and a face that ends in a whole plane can have very different values.", "The cut breaks 14.7 Y–S (2.79 to 2.80 Å) and 7.3 Y–Au (2.83 Å) bonds per nm², for the two new faces together.", "The slab is bare and stoichiometric. A learned potential (PET-OMat) chose its cut and starting positions, from which r²SCAN relaxed it. A reconstruction may have been missed, and no other thickness was tried.", "The values leave out spin–orbit coupling."], "structure": {"cell": {"a": 6.866, "b": 11.893, "c": 6.857, "beta": 109.41}, "sites": [["Y", "4i", 0.2534, 0, 0.7479], ["Y", "8j", 0.2484, 0.3311, 0.7494], ["Au", "2a", 0, 0, 0], ["S", "2d", 0, 0.5, 0.5], ["S", "4g", 0, 0.3343, 0], ["S", "4h", 0, 0.1683, 0.5]], "relaxed_in": "r²SCAN", "starting_structure": "a calculated one from the Alexandria database", "slab": {"atoms": 48, "thickness_A": 12.9, "surface_cell": {"a": 6.87, "b": 11.89, "gamma": 90.0}}}, "values": {"surface_energy_J_per_m2": 1.36, "work_function_eV": 4.04, "tensile_surface_stress_averaged_over_directions_N_per_m": 1.5, "outer_atoms_move_out_from_slab_middle_A": {"S": -0.18, "Au": 0.06}}, "ground_state": {"method": "r²SCAN", "program": "dft", "energy_above_hull_meV_per_atom": 0, "magnetic_order": "none"}, "notes_on_the_results": {"notes": ["Another cut of this face gives 1.39 J/m², as the mean of its two sides.", "Another cut of this face gives 1.35 J/m², as the mean of its two sides."]}, "run_times": {"this_property": ["The learned potential PET-OMat, first guess at the structure, which DFT may not use (12 atoms): 6 s on 4 vCPUs (AMD EPYC).", "The learned potential PET-OMat, screening and relaxations of candidate slabs, 3 runs (at most 112 atoms): from 29 s (1 face) to 3.0 min (17 faces) on 16 vCPUs (AMD EPYC), summing to 4.2 min.", "r²SCAN relaxation in a fixed cell, 5 runs (cell with vacuum): from 43 s (24 atoms, 36 k-points, 4 steps) to 3.6 min (48 atoms, 24 k-points, 5 steps) on 16 vCPUs (Intel Xeon), summing to 12 min.", "r²SCAN single point, 10 runs: from 18 s (12 atoms, 840 k-points) to 2.8 min (48 atoms, 40 k-points, cell with vacuum) on 16 vCPUs, summing to 12 min.", "Together these used 7.4 vCPU-hours.", "These runs were for 5 cuts of its faces together."]}}